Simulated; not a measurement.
{"formula": "Na2HfSeS2", "space_group": "C2/m", "property": "electric field gradients and quadrupole couplings", "method": {"name": "r²SCAN", "program": "dft", "known_error": "In our tests on 74 crystals, 83 quadrupole couplings of various elements lay typically 10% from the measured ones, and within 25% four times in five, though small ones can be far off."}, "notes": ["The gradients are for atoms at rest. Vzz is the tensor's principal value of largest size. A coupling is the size of eQVzz/h, for the isotope's tabulated quadrupole moment Q (Stone, IAEA, INDC(NDS)-0833, 2021). A site's number counts its element's sites in the structure's order.", "Spin–orbit coupling is left out, which can move the gradients at and beside Hf. In our tests it moved some heavy elements' by next to nothing, and Bi's in Bi₂Se₃ by over half.", "The remaining notes are on the crystal's structure and ground state.", "The gap in r²SCAN is typically 20 to 30% too narrow, by our tests."], "structure": {"cell": {"a": 6.683, "b": 11.746, "c": 7.074, "beta": 109.07}, "sites": [["Na", "2a", 0, 0, 0], ["Na", "2d", 0, 0.5, 0.5], ["Na", "4g", 0, 0.3364, 0], ["Hf", "4h", 0, 0.1745, 0.5], ["Se", "4i", 0.2189, 0, 0.7269], ["S", "8j", 0.243, 0.1821, 0.2833]], "relaxed_in": "r²SCAN", "starting_structure": "a calculated one from the Open Quantum Materials Database"}, "values": {"sites": {"Na1": {"Vzz_1e21_V_per_m2": -1.38, "asymmetry": 0.02, "Vzz_axis": "towards a neighbouring Se", "isotope": "23Na", "quadrupole_coupling_size_MHz": 3.47, "highest_NQR_line_MHz": 1.74}, "Na2": {"Vzz_1e21_V_per_m2": -0.37, "asymmetry": 0.74, "Vzz_axis": "towards a neighbouring Se", "isotope": "23Na", "quadrupole_coupling_size_MHz": 0.94, "highest_NQR_line_MHz": 0.511}, "Na3": {"Vzz_1e21_V_per_m2": 0.76, "asymmetry": 0.45, "Vzz_axis": "at 89° to its shortest bond (to S)", "isotope": "23Na", "quadrupole_coupling_size_MHz": 1.92, "highest_NQR_line_MHz": 0.99}, "Hf": {"Vzz_1e21_V_per_m2": 2.53, "asymmetry": 0.06, "isotope": "177Hf", "quadrupole_coupling_size_MHz": 206, "highest_NQR_line_MHz": 44.2}, "Se": {"Vzz_1e21_V_per_m2": -5.5, "asymmetry": 0.33}, "S": {"Vzz_1e21_V_per_m2": -1.45, "asymmetry": 0.5, "isotope": "33S", "quadrupole_coupling_size_MHz": 2.43, "highest_NQR_line_MHz": 1.26}}}, "ground_state": {"method": "r²SCAN", "program": "dft", "energy_above_hull_meV_per_atom": 5, "magnetic_order": "none"}, "run_times": {"this_property": ["r²SCAN single point with electric field gradients (12 atoms, 160 k-points): 33 s on 4 vCPUs (Intel Xeon)."]}}